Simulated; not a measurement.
{"formula": "RhPd6Pt5", "space_group": "Immm", "property": "electric field gradients and quadrupole couplings", "method": {"name": "r²SCAN", "program": "dft", "known_error": "In our tests on 74 crystals, none a known magnet or with a U, 83 quadrupole couplings lay typically 10% from the measured ones, but small ones can be far off, and in four salts with nearly degenerate d orbitals Fe's Mössbauer splittings were mostly 1.6 to 3 times too large."}, "notes": ["Spin–orbit coupling is left out, which can move the gradients at and beside Pt. In our tests it moved some heavy elements' by next to nothing, and Bi's in Bi₂Se₃ by over half.", "The gradients are those of the magnetic state, whose order, uneven filling of the orbitals or slight distortion can give a site a gradient or an asymmetry that the structure's symmetry forbids.", "The remaining notes are on the crystal's structure and ground state.", "The magnetic orders were compared without spin–orbit coupling, which is strong on Rh, and can change which is lowest.", "r²SCAN can give a metal moments that are too large, or that the real one lacks, and can choose the wrong order."], "caution": "Some of these results are doubtful; see the notes after them.", "values": {"sites": null}, "structure": {"cell": {"a": 3.898, "b": 7.898, "c": 11.705}, "sites": [["Rh", "2a", 0, 0, 0], ["Pd", "4h", 0, 0.2541, 0.5], ["Pd", "8l", 0, 0.2482, 0.1662], ["Pt", "2d", 0.5, 0, 0.5], ["Pt", "4i", 0, 0, 0.3349], ["Pt", "4j", 0.5, 0, 0.1657]], "relaxed_in": "r²SCAN", "starting_structure": "a calculated one from the Alexandria database"}, "ground_state": {"method": "r²SCAN", "program": "dft", "energy_above_hull_meV_per_atom": 21, "magnetic_order": "ferromagnetic"}, "notes_on_the_results": {"notes": ["The gradients are for atoms at rest. Vzz is the tensor's principal value of largest size, in 10²¹ V/m², and η its asymmetry. A site's number counts its element's sites in the structure's order. None is given as a value, since a gradient at Pt didn't settle.", "At Pt1, Vzz = −1.33 along b and η = 0.45. A coarser mesh of k-points changes it by 16%.", "The gradient at Pt2 didn't settle, since its Vzz of about −0.38 changes by 0.22 on a coarser mesh of k-points.", "At Pt3, Vzz = −1.62 along b and η = 0.27. A coarser mesh of k-points changes it by 17%.", "By Löwdin's projections, Pt1's d orbitals hold 8.97 electrons, and dxy + dx²−y² − (dxz + dyz)/2 − dz² is −0.10, with z along the axis of Vzz; Pt3's d orbitals hold 8.95 electrons, and dxy + dx²−y² − (dxz + dyz)/2 − dz² is −0.05, with z along the axis of Vzz. These counts move charge from anions to cations, so they compare only between sites with like neighbours, and to about 0.03 electron. A positive imbalance makes Vzz more positive, but uneven p orbitals, which aren't counted, often outweigh it.", "Vzz at other sites: Rh +0.87, Pd1 +0.97, Pd2 +1.00.", "At another element's site that isn't called unsure, a coarser mesh of k-points may change the gradient by up to a quarter, or by 0.04 × 10²¹ V/m² where it is small."]}, "run_times": {"this_property": ["r²SCAN single point with electric field gradients, 2 runs (12 atoms, spin-polarised, 800 eV cutoff): 73 s (540 k-points) and 2.1 min (1,080 k-points) on 16 vCPUs (AMD EPYC).", "r²SCAN single point (12 atoms, 540 k-points, spin-polarised): 57 s on 16 vCPUs (Intel Xeon).", "Together these used 69 vCPU-minutes."]}}